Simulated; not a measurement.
{"step": "IrF* → Ir* + F*", "face": "IrAl(110)", "about": "Part of a network of reactions for the thermal atomic layer deposition of IrAl on itself. The slab was cut from the crystal at rev-vdW-DF2's lattice (a = 3.006 Å), and is 6.5 Å thick, with its lowest 50% of atoms held and Al and Ir outermost. In rev-vdW-DF2 it had the lowest surface energy, by only 1 to 3%, of 8 endings of 5 low-index faces that aren't polar, each in its smallest cell, at chemical potentials midway between those of the film's equilibria with its two neighbouring solids. In rev-vdW-DF2's tests of this slab with Cl, CO and an adatom, a finer k-mesh than the energies' moved an energy of adsorption by up to 0.04 eV (2.2%), a wider cell (where the site was the same) by 0.02 eV (1.0%), and more held layers by 0.08 eV (4.1%), where the percentages are of those energies' mean size.", "method": "Plane-wave PAW DFT in our DFT code. rev-vdW-DF2 made the structures and vibrations, from starts that learned potentials proposed, and r²SCAN+rVV10, optB88-vdW and RPBE are single points on those structures. optB88-vdW is close kin to rev-vdW-DF2, so their agreement shows little, and RPBE has no dispersion, so it binds large fragments too weakly. A star marks what is adsorbed. Each fragment is alone in its cell on a clean face, where a film that grows is crowded and rough. Energies are electronic, with no zero-point energy unless they say so. The slab is Al32Ir32, with its lowest 32 atoms held, in a cell of 1.02 nm² by 22.5 Å, with a dipole correction. Its k-mesh is 2×2 shifted for structures and 3×3 for energies, which are extrapolated from a Gaussian smearing of 0.2 eV. Each energy had a search for lower electronic states. rev-vdW-DF2's also tested for a magnet, and the other methods have spin only where it found one. Wavenumbers are with the slab held still, so by the reduced mass the stretch of a bond to one of its atoms is too low, by up to about half where that atom is much the lighter. Reactants and products are each at their lowest found, and apart, from runs that aren't among those timed here. Atoms count as bonded within 1.22 times the sum of their covalent radii plus 0.1 Å, and hollows of different stacking aren't told apart.", "search": "The learned potential PET-MAD began 18 scans and 40 guesses with the bonds half made, and refined the lowest, which it also tried at 24 other places. Another learned potential climbed from 32 copies of the lowest tops. DFT tried 3 of the lowest paths, and a lower one may exist. Moves between sites and conformers are taken to be faster than the step. One calculator jumped between all these structures, which is the likely cause of any warning on its trajectory's energy.", "known_errors": ["Against 15 barriers of small molecules on Ru, Rh, Ir and NiAl, derived from measurements (three are those of functionals that match molecular beams, one of them RPBE), the mean absolute error was 0.41 eV (46% of the mean size) in rev-vdW-DF2, 0.50 (55%) in r²SCAN+rVV10, 0.35 (39%) in optB88-vdW and 0.16 (18%) in RPBE. On average rev-vdW-DF2 put the 7 from the gas 0.56 eV (77%) too low, the 5 splittings on the surface 0.29 eV (31%) too low and the 3 recombinations 0.28 eV (22%) too high. In rev-vdW-DF2, 29 differences between them of over 0.2 eV (0.87 on average) were 58% off, and 86% had the right sign. So rev-vdW-DF2 missed our pass mark (0.2 eV and 25%, with differences under 50% off and 85% right in sign). RPBE met it. Trends between faces are barely tested. No measured case had a halogen, a precursor or a large ligand, or was on Mo or a silicide.", "In all 26 whole reactions that were checked against tabulated enthalpies (of metal halides, carbonyls and RuO₄), all four methods put the way from the gaseous precursor to the film too far uphill, by a mean 1.6 to 1.9 eV a molecule (47% to 57% of the mean size). Their spread doesn't show this error, and how it's shared among the steps is unknown.", "A random 162 steps were searched again on PET-MAD alone, about three times as hard and from another seed. In rev-vdW-DF2 its top was over 0.1 eV lower (about 14% of a typical barrier) in 24, and that much higher in 11. Only 10 of the lower ones were converged saddles that lead to the products, and those were at most 0.5 eV lower.", "As a test of the program alone, VASP made r²SCAN+rVV10 single points on the same structures for 1099 steps of smaller fragments without spin. Its barriers differed from our DFT code's by a mean 0.004 eV (0.6% of their mean size), and by at most 0.03."], "outcome": "The top is a saddle that was converged on DFT's forces, with a negative curvature along its mode. DFT relaxations from its two sides gave the structures before and after it. Those could stop at 0.05 eV/Å, so either may be a shelf and no true minimum.", "top_above_the_reactants_eV": {"r²SCAN+rVV10": 1.05, "optB88-vdW": 1.0, "RPBE": 1.16}, "reaction_energy_eV": {"rev-vdW-DF2": 0.19, "r²SCAN+rVV10": 0.35, "optB88-vdW": 0.06, "RPBE": 0.25, "range": "0.29 eV, 136% of their mean size (0.29 eV without RPBE)", "signs": "agree"}, "rates": {"about": "By transition-state theory, at kT/h over the highest in free energy of the top and the two sides, with no tunnelling, diffusion or count of equivalent paths. Where two fragments meet, a constant is per site, and is to be multiplied by both coverages. The adsorbate's atoms vibrate harmonically on a rigid slab, with imaginary modes and those under 50 cm⁻¹ raised to that, which understates the entropy of what is loosely bound.", "°C": [200, 300, 400], "forward": {"rev-vdW-DF2_zero_point_change_to_the_top_eV": -0.02, "rev-vdW-DF2_prefactor_over_the_top_at_300_°C_per_s": "3.0e+12", "log10_rate_constant_per_s": {"rev-vdW-DF2": [1.7, 3.6, 4.9], "r²SCAN+rVV10": [1.5, 3.4, 4.8], "optB88-vdW": [2.0, 3.9, 5.2], "RPBE": [0.4, 2.5, 4.0], "range": [1.6, 1.4, 1.2], "range_without_RPBE": [0.5, 0.5, 0.4]}}, "backward": {"rev-vdW-DF2_zero_point_change_to_the_top_eV": -0.01, "rev-vdW-DF2_prefactor_over_the_top_at_300_°C_per_s": "1.9e+12", "log10_rate_constant_per_s": {"rev-vdW-DF2": [3.5, 5.0, 6.1], "r²SCAN+rVV10": [4.9, 6.2, 7.1], "optB88-vdW": [2.4, 4.1, 5.3], "RPBE": [2.7, 4.4, 5.6], "range": [2.5, 2.1, 1.8], "range_without_RPBE": [2.5, 2.1, 1.8]}}}, "in_rev-vdW-DF2": {"apart": {"IrF*": "Ir to 2 Al and 2 Ir", "Ir*": "Ir to 2 Al and 2 Ir", "F*": "F to 1 Al"}, "along_the_path": {"before": {"eV_against_the_top_on_the_structures_mesh": -1.09, "parting_Ir1–F2_Å": 1.88, "bonded": "Ir to 2 Al and 2 Ir"}, "top": {"eV_against_the_top_on_the_structures_mesh": 0.0, "parting_Ir1–F2_Å": 2.53, "bonded": "Ir to 2 Al and 2 Ir; F to 1 Ir"}, "after": {"eV_against_the_top_on_the_structures_mesh": -0.83, "parting_Ir1–F2_Å": 4.35, "bonded": "Ir to 2 Al and 2 Ir; F to 2 Al"}}, "at_the_top": {"bonds_to_the_slab_Å": {"Ir1–Al(s)": [2.34, 2.34], "Ir1–Ir(s)": [2.62, 2.64], "F2–Ir(s)": [2.11]}, "bader_charge_e": -1.58, "bader_charges_e": {"Ir1": -0.94, "F2": -0.65}, "work_function_eV": {"clean": 5.22, "with_it": 5.35}, "d_band_centre_of_the_bonded_atoms_when_clean_eV": -1.69, "largest_move_of_a_slab_atom_Å": 0.29, "wavenumbers_cm-1": "96i 85 102 127 154 375", "structure_Å": "Ir1 0.00 0.00 1.45; F2 -2.03 1.44 1.91; Al(s) -1.01 -1.47 -0.06; Al(s) 1.04 1.44 -0.06; Ir(s) -1.69 1.20 -0.16; Ir(s) 1.71 -1.21 -0.16"}}, "run_times": ["a search for a fragment's poses with the learned potential PET-MAD (66 atoms): 79 s on 16 vCPUs (Intel Xeon).", "a search for a step's saddles with the learned potential PET-MAD (66 atoms): 561 s on 16 vCPUs (AMD EPYC).", "rev-vdW-DF2 search for a saddle and its ends in our DFT code, with the learned potential PET-MAD choosing the steps, 2 runs (66 atoms): 621 to 654 s each on 16 vCPUs (AMD EPYC, Intel Xeon).", "rev-vdW-DF2 relaxation of a slab in our DFT code (64 atoms): 18 s on 16 vCPUs (AMD EPYC).", "rev-vdW-DF2 single point on a slab in our DFT code, with a search for lower electronic states, 3 runs (64 to 66 atoms): 18 to 173 s each on 16 vCPUs (AMD EPYC).", "r²SCAN+rVV10 single point on a slab in our DFT code, with a search for lower electronic states, 2 runs (64 to 66 atoms): 67 to 160 s each on 16 vCPUs (AMD EPYC, Intel Xeon).", "optB88-vdW single point on a slab in our DFT code, with a search for lower electronic states, 2 runs (64 to 66 atoms): 24 to 32 s each on 16 vCPUs (AMD EPYC).", "RPBE single point on a slab in our DFT code, with a search for lower electronic states, 2 runs (64 to 66 atoms): 18 to 61 s each on 16 vCPUs (AMD EPYC).", "searches for saddles and their ends with a learned potential, and not DFT (66 atoms): 12 s on one shared H100.", "rev-vdW-DF2 force constants of an adsorbate by finite differences in our DFT code (66 atoms): 116 s on 16 vCPUs (AMD EPYC)."]}